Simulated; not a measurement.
{"formula": "Ca2SiO3Cl2", "space_group": "I4/m", "property": "band gap", "method": {"name": "HSE06, without phonons or spin–orbit coupling, but for the values that name the coupling", "program": "dft"}, "notes": ["Coordinates of k are in the reciprocal axes of the conventional cell.", "The remaining notes are on the crystal's structure and ground state.", "A measured crystal that otherwise matches it is reported with a distortion to a lower symmetry, which the calculated one lacks."], "structure": {"cell": {"a": 10.701, "c": 9.355}, "sites": [["Ca", "16i", 0.0805, 0.2522, 0.2349], ["Si", "8h", 0.312, 0.3969, 0], ["O", "8h", 0.3274, 0.5502, 0], ["O", "16i", 0.1369, 0.7501, 0.3491], ["Cl", "4d", 0, 0.5, 0.25], ["Cl", "4e", 0, 0, 0.2126], ["Cl", "8h", 0.0803, 0.7423, 0]], "relaxed_in": "r²SCAN", "starting_structure": "a measured one from the Crystallography Open Database"}, "values": {"band_gap_eV": 6.69, "gap_type": "indirect", "valence_top_at": "zone-boundary point k = (1, 0, 0)", "conduction_bottom_at": "Γ", "least_direct_gap_eV": 6.84, "least_direct_gap_at": "Γ", "band_gap_with_spin_orbit_eV": 6.69}, "ground_state": {"method": "r²SCAN", "program": "dft", "energy_above_hull_meV_per_atom": 0, "band_gap_eV": 5.94, "magnetic_order": "none"}, "notes_on_the_results": {"notes": ["Spin–orbit coupling doesn't change the gap in r²SCAN on this structure, and so is taken not to change HSE06's.", "The remaining notes are on the crystal's structure and ground state.", "The crystal's relaxation began in space group I4 with 32 atoms in the primitive cell, and ended within 0.03 Å of the higher symmetry of space group I4/m."], "on_the_method": {"known_error": "In our tests on 19 crystals other than halides to which it gave over 6 eV, HSE06 missed the measured gap, mostly an edge of absorption, by 0.65 eV on average, and was usually too narrow."}}, "run_times": {"this_property": ["HSE06 single point with band energies (32 atoms, 16 k-points, bands at 2 k-points): 88 s on 16 vCPUs (AMD EPYC).", "r²SCAN+SOC single point with band energies (32 atoms, 3×3×3 k-mesh, with a search for the band edges over many further k-points): 30 s on 16 vCPUs (AMD EPYC).", "Together these used 31 vCPU-minutes.", "Of these, the runs added for a study of the band edges with spin–orbit coupling (methods run: r²SCAN+SOC) used 8.0 vCPU-minutes.", "A calculation may also rest on runs that weren't added for it."]}}